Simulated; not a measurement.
{"formula": "Ba8NiPdAu2", "space_group": "P2/m", "property": "Bader charges", "method": {"name": "r²SCAN, with Bader's analysis of the density", "program": "our DFT code", "known_error": "In our tests on over 100 crystals, our DFT code's and VASP's mean charges of an element differed by 0.01 e in the median, and by about 0.3 e at most, in perchlorates, where our DFT code's match a calculation with all the electrons."}, "notes": ["Sites are numbered by element in the order of the structure's list, and are given only where an element's atoms differ by 0.05 e or more.", "A Bader charge is not an oxidation state: in a salt it's usually smaller, and in an alloy it also counts how the atoms share the space.", "Our own script averages the atoms' charges, and gives any maximum of the density on a bond between two like atoms of a non-metal or metalloid to those atoms.", "Electrons between the atoms, as in an electride, count as an atom's unless the density has a maximum there.", "The values leave out spin–orbit coupling."], "values": {"mean_charges_e": {"Ba": 0.89, "Ni": -1.74, "Pd": -1.82, "Au": -1.77}, "charges_of_unlike_sites_e": {"Ba1": 0.87, "Ba2": 0.94, "Ba3": 0.87}, "mean_basin_volumes_Å3": {"Ba": 43.8, "Ni": 45.0, "Pd": 49.6, "Au": 54.7}}, "structure": {"cell": {"a": 7.611, "b": 9.502, "c": 7.669, "beta": 90.23}, "sites": [["Ba", "2m", 0.2818, 0, 0.2973], ["Ba", "2n", 0.2866, 0.5, 0.3021], ["Ba", "4o", 0.2007, 0.245, 0.8137], ["Ni", "1a", 0, 0, 0], ["Pd", "1b", 0, 0.5, 0], ["Au", "2l", 0.5, 0.2481, 0.5]], "relaxed_in": "r²SCAN", "starting_structure": "a calculated one from the Alexandria database"}, "ground_state": {"method": "r²SCAN", "program": "our DFT code", "energy_above_hull_meV_per_atom": 27, "magnetic_order": "none"}, "run_times": {"this_property": ["Our DFT code, r²SCAN single point with Bader charges (12 atoms, 160 k-points): 32 s on 16 vCPUs (AMD EPYC)."]}}